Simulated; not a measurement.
{"formula": "Ba2YAlTe5", "space_group": "Cmc2_1", "property": "spin–orbit splittings at the band edges", "method": {"name": "r²SCAN with spin–orbit coupling", "program": "dft", "known_error": "In our tests on 11 semiconductors with no atom heavier than tellurium, r²SCAN's split-off energies were typically 5% under the measured ones (in Carrier and Wei, arXiv:cond-mat/0403409), while its gaps are usually too narrow, and its spin splittings have had only one test against measurement (Sakano et al., arXiv:1205.3005)."}, "notes": ["The bands, and so the gap, were made self-consistent with spin–orbit coupling, with no atom moved.", "Coordinates of k are in the reciprocal axes of the conventional cell.", "The remaining notes are on the crystal's structure and ground state.", "The gap in r²SCAN+rVV10 is typically 20 to 30% too narrow, by our tests.", "With spin–orbit coupling a gap in r²SCAN+rVV10 is usually too narrow, so it needn't be nearer the real one than the gap without."], "caution": "Some of these results are doubtful; see the notes after them.", "values": {"r²SCAN_gap_without_the_coupling_eV": 1.4, "r²SCAN_gap_with_the_coupling_eV": 1.17, "valence_top_at": "Γ", "conduction_bottom_at": "zone-boundary point k = (0, 1, 0)", "valence_spin_splitting_meV": 0, "valence_spin_splitting_coefficient_α_eV_Å": 0.06, "conduction_spin_splitting_meV": 0, "conduction_spin_splitting_coefficient_α_eV_Å": "under 0.05"}, "structure": {"cell": {"a": 4.471, "b": 20.104, "c": 14.213}, "sites": [["Ba", "4a", 0, 0.1215, 0], ["Ba", "4a", 0, 0.126, 0.3597], ["Y", "4a", 0, 0.2034, 0.6604], ["Al", "4a", 0, 0.4393, 0.2617], ["Te", "4a", 0, 0.0429, 0.6563], ["Te", "4a", 0, 0.2972, 0.0162], ["Te", "4a", 0, 0.3122, 0.3151], ["Te", "4a", 0, 0.3515, 0.6787], ["Te", "4a", 0, 0.5011, 0.4199]], "relaxed_in": "r²SCAN+rVV10", "starting_structure": "a calculated one from the Alexandria database"}, "ground_state": {"method": "r²SCAN+rVV10", "program": "dft", "energy_above_hull_meV_per_atom": 0, "magnetic_order": "none"}, "notes_on_the_results": {"notes": ["Without the coupling, the valence edge at Γ has three levels within 151 meV. With it, the second pair of levels there lies 112 meV lower than the first, and the third 402 meV lower. The closest fit to one threefold level has a split-off energy of 329 meV. That doesn't count as a value, since without the coupling another level lies only 185 meV beyond them, and may be among those pairs.", "Without the coupling, the conduction edge at the zone-boundary point k = (0, 1, 0) has three levels within 288 meV. With it, the second pair of levels there lies 232 meV higher than the first, and the third 290 meV higher. The closest fit to one threefold level has a split-off energy of under 1 meV. That doesn't count as a value, since unrelated levels can fit so small an energy by chance.", "Spins at the valence edge: the band's two branches lie within 1 meV of each other. Near Γ they part by 2αk, with a linear coefficient α of 0.06 eV Å along [1 0 0], under 0.05 along [0 1 0], and next to nothing at right angles to both. The spins turn the opposite way to k as k goes round the point, in Dresselhaus's pattern. Their component along any one axis makes up at most 53% of their squared length, with each direction of k weighted by its splitting squared. Rashba's pattern makes up 0% of the spins' squared length, with the same weights.", "Spins at the conduction edge: the band's two branches lie within 1 meV of each other. Near the zone-boundary point k = (0, 1, 0) they have no splitting that is linear in k, or one with a coefficient under 0.05 eV Å. The fit gives about 0.032, which is too small to be resolved here."]}, "run_times": {"this_property": ["r²SCAN single point (18 atoms, 20 k-points): 31 s on 4 vCPUs (AMD EPYC).", "r²SCAN single point (18 atoms, 81 k-points): 24 s on 16 vCPUs (AMD EPYC).", "r²SCAN single point with band energies (18 atoms, 20 k-points, bands at 27 k-points): 23 s on 16 vCPUs (AMD EPYC).", "r²SCAN single point with band energies (18 atoms, 20 k-points, bands at 10 k-points): 39 s on 4 vCPUs (AMD EPYC).", "r²SCAN+SOC single point with band energies (18 atoms, 20 k-points, with a search for the band edges over many further k-points): 3.0 min on 16 vCPUs (AMD EPYC).", "Together these used 65 vCPU-minutes."]}}